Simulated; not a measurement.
{"material": "amorphous SiO₂/largely crystalline HfO₂ with an oxide layer of Li", "family": "dipole layers between amorphous silica and largely crystalline hafnia", "design": {"dopant": "Li", "codopant": null, "share": 50}, "added_cations_1e14_per_cm2": {"Li": 7.26}, "method": "Learned potentials made this structure. NEP89 quenched the two films, and PET-MAD relaxed them, and then, with every mass set to 25 u, melted the middle of the stack at 5000 K, held it at 3200 K for 4.5 ps, cooled it to 1400 K in 9 ps and then to 100 K, and relaxed it. r²SCAN at 500 eV (PAW, Γ point, dipole correction) then relaxed it for up to 12 steps, towards 0.12 eV/Å. Atoms tagged 0 stayed where the potentials put them, and those tagged 2 moved as one body. The undoped stacks' and crystalline oxides' values were calculated beforehand in the DFT code, with the same PAW files. A threshold shift is the vacuum step of a blank, which is the same stack with a layer of HfO₂, less this stack's.", "check_against_measurements": "This method missed its check: for six elements, differences between mean shifts were 0.32 V off, where 0.25 was allowed and predicting no change gives 0.44. That supports a large change's direction, and not its size. The other quantities are unchecked. No measured shift was compared for Li.", "limits": "There is no silicon channel, gate metal or fixed charge, and the layer was put at the interface by hand. The potentials have no explicit long-range electrostatics. PET-MAD's energies favour large dipoles more than r²SCAN's do, so it probably exaggerates differences between layers. The slab's free faces can set its gap. The melt's height is fixed by an assumed volume for each oxide, which the added thickness mostly repeats.", "note": "This is one small glass. Its step scatters from glass to glass by 0.6 to 1.2 V, depending on the layer, so only the mean of many is a prediction. A state's shares are as the DFT code divides it among the atoms, and another division would give other shares.", "zero_of_the_shifts": "The blank only adds HfO₂ to HfO₂, which should shift nothing, yet its vacuum step lies 0.26 ± 0.05 V from that of the stack with no layer, for an unknown cause. So the zero of these shifts is unsure by about that much, and those from the blank were mostly more negative than the measured ones.", "threshold_shift_of_all_cells_V": {"mean": -0.852, "standard_error": 0.079, "cells": 126, "mean_from_the_stack_with_no_layer": -0.586}, "r2SCAN": {"vacuum_step_hafnia_less_silica_eV": -0.419, "slab_gap_eV": 4.359, "highest_filled_state_shares": {"Si": 0.0, "O": 0.96, "Hf": 0.04, "Li": 0.0}, "lowest_empty_state_shares": {"Si": 0.11, "O": 0.54, "Hf": 0.3, "Li": 0.05}, "threshold_shift_V": -0.977, "largest_force_left_eV_per_angstrom": 0.097, "dopants": {"Li": {"effective_coordination_number": 3.18, "oxygen_bond_angstrom": 1.944, "share_of_its_oxygens_on_Si": 0.59, "share_of_its_oxygens_on_Hf": 0.64}}, "Si_O_Si_bridges": 40, "oxygens_on_one_Si": 16, "O_O_bonds": 0}, "structure_from_the_learned_potentials": {"cell_angstrom": [10.5, 10.5, 27.0], "elements": "Si O O Si O O O O O O O O O O Si O O O O Si O Si O Si O O O Si O O Si O Si Si O O O O O Si O O Si Si Si Si Si O O O O O O Si Si O O O Si Si Si Si O O O O O O Si Si O O O O Hf O O Hf Hf O O Hf O O O O O Hf Hf O O Hf Hf O O Hf O O O O O Hf O O O Hf Hf Hf O O Hf O O O Hf O O O O O O O O Hf O Hf Hf Hf Hf O O O O O O O O Hf Hf Hf Hf O O O O Li Li Li Li Li O Li O Li O Li", "tags": "100111110011010010000000101011011001100100010100000110010011110011111001221221222221111112221121211121212221121212221122112211212111221212221111111111111111", "positions_angstrom": [[6.207, 5.552, 9.659], [6.033, 1.217, 6.194], [3.886, 8.082, 8.51], [3.089, 3.158, 15.629], [0.762, 2.048, 11.569], [1.001, 6.197, 14.015], [0.077, 0.933, 8.96], [7.658, 6.315, 9.97], [4.447, 2.524, 7.921], [1.002, 2.716, 5.158], [1.925, 3.1, 14.524], [9.371, 5.448, 11.905], [8.086, 0.843, 7.88], [1.637, 7.796, 9.729], [3.244, 1.565, 8.451], [6.092, 9.52, 7.727], [3.224, 4.281, 16.809], [9.304, 9.105, 7.929], [6.905, 5.936, 5.923], [1.547, 9.244, 5.761], [5.449, 5.414, 8.174], [9.769, 4.477, 8.39], [0.288, 3.91, 7.29], [2.596, 6.413, 5.884], [9.765, 7.83, 10.777], [10.462, 9.365, 5.482], [6.721, 3.257, 13.205], [6.982, 0.121, 6.897], [5.423, 5.287, 12.715], [1.05, 10.027, 10.814], [2.14, 1.703, 5.772], [8.558, 8.899, 14.381], [5.639, 9.421, 11.876], [4.805, 9.402, 8.698], [7.857, 9.764, 5.828], [9.087, 3.39, 9.337], [3.092, 6.316, 12.284], [8.753, 5.523, 7.7], [1.642, 5.239, 5.286], [0.989, 1.052, 10.307], [5.622, 3.816, 6.022], [9.032, 7.354, 5.866], [8.516, 5.862, 6.136], [8.246, 10.095, 13.383], [4.952, 2.414, 6.37], [0.806, 8.448, 10.949], [9.152, 8.893, 6.294], [4.192, 6.049, 5.865], [2.104, 0.169, 5.22], [2.278, 7.878, 5.179], [9.487, 4.816, 5.275], [2.516, 1.666, 9.899], [1.301, 8.162, 12.461], [5.515, 5.344, 6.538], [2.284, 7.912, 8.262], [5.344, 9.478, 10.256], [2.138, 6.531, 7.44], [2.01, 1.713, 7.409], [9.207, 0.036, 8.788], [2.156, 7.1, 13.386], [9.276, 6.237, 10.526], [4.644, 6.547, 11.974], [3.814, 0.082, 8.288], [1.738, 9.137, 7.365], [10.355, 5.589, 9.493], [8.511, 0.011, 10.183], [5.036, 6.372, 10.425], [4.58, 2.711, 12.089], [5.731, 3.799, 12.0], [0.465, 4.179, 5.7], [3.65, 2.209, 5.423], [7.25, 9.466, 12.17], [7.048, 10.015, 21.776], [1.8, 3.004, 21.793], [7.194, 8.431, 17.752], [1.801, 10.008, 21.781], [4.244, 6.501, 21.842], [4.23, 7.812, 16.119], [5.673, 3.004, 20.302], [9.488, 3.008, 21.839], [7.048, 3.011, 21.769], [0.428, 10.009, 20.31], [9.49, 6.511, 21.833], [5.192, 7.964, 12.457], [7.304, 0.738, 14.054], [0.887, 8.723, 15.899], [5.436, 0.853, 15.773], [9.657, 1.01, 17.637], [9.013, 4.984, 17.616], [1.8, 6.511, 21.792], [4.244, 2.999, 21.837], [0.43, 3.01, 20.318], [5.124, 4.817, 17.503], [0.014, 1.15, 15.824], [9.813, 4.759, 20.024], [5.503, 1.557, 13.873], [1.837, 8.256, 19.83], [3.342, 9.607, 16.887], [0.562, 10.12, 18.15], [4.899, 0.067, 12.703], [7.085, 8.258, 19.825], [1.342, 8.059, 17.7], [9.811, 8.26, 20.018], [6.163, 8.444, 16.028], [1.84, 4.761, 19.837], [8.343, 8.259, 21.407], [3.092, 1.251, 21.415], [0.412, 1.729, 13.682], [2.932, 6.955, 17.364], [7.086, 4.766, 19.82], [4.638, 0.977, 17.523], [4.243, 10.001, 21.84], [0.363, 6.393, 18.19], [9.49, 10.009, 21.832], [8.34, 1.259, 21.404], [7.083, 1.26, 19.818], [2.942, 1.734, 16.526], [8.336, 6.882, 17.436], [9.812, 1.262, 20.02], [4.557, 1.252, 20.018], [5.675, 9.947, 18.26], [9.745, 3.313, 13.481], [4.562, 4.755, 20.027], [3.092, 8.251, 21.415], [7.882, 5.864, 14.271], [6.397, 4.734, 14.753], [8.34, 4.759, 21.407], [1.785, 0.04, 15.887], [5.674, 10.005, 20.307], [7.021, 4.399, 16.657], [8.229, 10.17, 17.341], [3.166, 7.784, 14.45], [1.836, 1.264, 19.83], [4.56, 8.253, 20.024], [5.287, 2.858, 18.152], [7.05, 6.51, 21.786], [1.936, 0.391, 14.027], [0.431, 6.51, 20.315], [5.679, 6.505, 20.312], [3.095, 4.752, 21.42], [9.782, 5.179, 13.977], [4.622, 3.214, 14.928], [5.628, 6.623, 18.198], [5.069, 5.893, 15.654], [9.659, 0.279, 13.019], [9.76, 3.523, 11.31], [7.036, 10.28, 15.712], [1.984, 5.228, 17.866], [2.824, 2.464, 11.692], [10.396, 8.748, 14.297], [9.859, 4.858, 15.95], [7.568, 7.56, 14.986], [9.746, 2.992, 18.118], [7.901, 2.052, 9.509], [6.281, 4.098, 10.481], [8.138, 8.854, 10.648]]}, "structure_after_r2SCAN": {"cell_angstrom": [10.5, 10.5, 27.0], "elements": "Si O O Si O O O O O O O O O O Si O O O O Si O Si O Si O O O Si O O Si O Si Si O O O O O Si O O Si Si Si Si Si O O O O O O Si Si O O O Si Si Si Si O O O O O O Si Si O O O O Hf O O Hf Hf O O Hf O O O O O Hf Hf O O Hf Hf O O Hf O O O O O Hf O O O Hf Hf Hf O O Hf O O O Hf O O O O O O O O Hf O Hf Hf Hf Hf O O O O O O O O Hf Hf Hf Hf O O O O Li Li Li Li Li O Li O Li O Li", "tags": "100111110011010010000000101011011001100100010100000110010011110011111001221221222221111112221121211121212221121212221122112211212111221212221111111111111111", "positions_angstrom": [[6.116, 5.536, 9.669], [6.033, 1.217, 6.194], [3.886, 8.082, 8.51], [2.698, 2.966, 15.433], [0.613, 1.995, 11.489], [0.729, 5.951, 13.88], [0.068, 0.876, 8.907], [7.546, 6.33, 9.915], [4.447, 2.524, 7.921], [1.002, 2.716, 5.158], [1.624, 2.932, 14.239], [9.163, 5.475, 11.848], [8.086, 0.843, 7.88], [1.595, 7.78, 9.71], [3.244, 1.565, 8.451], [6.092, 9.52, 7.727], [2.727, 4.099, 16.603], [9.304, 9.105, 7.929], [6.905, 5.936, 5.923], [1.547, 9.244, 5.761], [5.449, 5.414, 8.174], [9.769, 4.477, 8.39], [0.288, 3.91, 7.29], [2.596, 6.413, 5.884], [9.643, 7.846, 10.657], [10.462, 9.365, 5.482], [6.457, 3.157, 13.156], [6.982, 0.121, 6.897], [5.142, 5.176, 12.641], [0.999, 9.987, 10.807], [2.14, 1.703, 5.772], [8.258, 8.793, 14.352], [5.424, 9.309, 11.856], [4.805, 9.402, 8.698], [7.857, 9.764, 5.828], [9.068, 3.375, 9.303], [2.827, 6.2, 12.169], [8.753, 5.523, 7.7], [1.642, 5.239, 5.286], [0.958, 1.003, 10.26], [5.622, 3.816, 6.022], [9.032, 7.354, 5.866], [8.516, 5.862, 6.136], [7.976, 9.984, 13.344], [4.952, 2.414, 6.37], [0.694, 8.414, 10.894], [9.152, 8.893, 6.294], [4.192, 6.049, 5.865], [2.104, 0.169, 5.22], [2.278, 7.878, 5.179], [9.487, 4.816, 5.275], [2.473, 1.648, 9.884], [1.047, 8.031, 12.423], [5.515, 5.344, 6.538], [2.284, 7.912, 8.262], [5.298, 9.429, 10.236], [2.138, 6.531, 7.44], [2.01, 1.713, 7.409], [9.182, 0.021, 8.787], [1.87, 6.912, 13.316], [9.154, 6.252, 10.469], [4.388, 6.451, 11.91], [3.814, 0.082, 8.288], [1.738, 9.137, 7.365], [10.304, 5.581, 9.517], [8.468, 0.031, 10.176], [4.886, 6.307, 10.39], [4.37, 2.63, 11.929], [5.525, 3.711, 11.917], [0.465, 4.179, 5.7], [3.65, 2.209, 5.423], [7.028, 9.344, 12.122], [6.289, 9.746, 21.579], [1.041, 2.735, 21.596], [6.682, 8.241, 17.613], [1.041, 9.74, 21.584], [3.484, 6.232, 21.645], [3.788, 7.573, 16.159], [4.913, 2.736, 20.105], [8.728, 2.739, 21.642], [6.288, 2.743, 21.572], [-0.332, 9.741, 20.112], [8.73, 6.243, 21.636], [4.906, 7.874, 12.417], [7.041, 0.643, 13.991], [0.424, 8.505, 15.683], [5.064, 0.666, 15.613], [9.14, 0.799, 17.411], [8.507, 4.748, 17.454], [1.041, 6.243, 21.595], [3.484, 2.73, 21.64], [-0.33, 2.742, 20.121], [4.63, 4.548, 17.306], [-0.408, 1.01, 15.65], [9.053, 4.49, 19.827], [5.235, 1.448, 13.778], [1.077, 7.988, 19.632], [2.894, 9.45, 16.712], [-0.065, 9.845, 17.944], [4.646, -0.034, 12.619], [6.325, 7.99, 19.627], [0.671, 7.781, 17.503], [9.052, 7.992, 19.821], [5.721, 8.231, 15.871], [1.08, 4.493, 19.639], [7.583, 7.991, 21.209], [2.333, 0.983, 21.218], [0.09, 1.598, 13.532], [2.282, 6.759, 17.227], [6.327, 4.498, 19.623], [4.148, 0.718, 17.301], [3.484, 9.733, 21.643], [-0.304, 6.112, 17.993], [8.73, 9.741, 21.635], [7.58, 0.99, 21.206], [6.324, 0.991, 19.621], [2.496, 1.544, 16.302], [7.732, 6.623, 17.295], [9.052, 0.994, 19.822], [3.797, 0.984, 19.821], [5.071, 9.63, 18.068], [9.429, 3.199, 13.253], [3.802, 4.487, 19.83], [2.333, 7.982, 21.218], [7.553, 5.747, 14.181], [6.058, 4.636, 14.656], [7.58, 4.49, 21.21], [1.316, -0.186, 15.742], [4.914, 9.736, 20.11], [6.576, 4.147, 16.537], [7.696, 9.972, 17.186], [2.84, 7.567, 14.414], [1.077, 0.995, 19.633], [3.8, 7.984, 19.827], [4.695, 2.607, 17.968], [6.29, 6.242, 21.588], [1.529, 0.182, 13.904], [-0.329, 6.241, 20.118], [4.919, 6.237, 20.115], [2.336, 4.484, 21.223], [9.455, 5.026, 13.881], [4.262, 3.045, 14.822], [4.906, 6.418, 17.974], [4.63, 5.68, 15.507], [9.383, 0.103, 12.89], [9.639, 3.517, 11.236], [6.592, 10.036, 15.552], [1.415, 4.973, 17.683], [2.541, 2.611, 11.741], [10.105, 8.658, 13.998], [9.439, 4.587, 15.822], [7.212, 7.446, 14.858], [9.242, 2.753, 17.965], [7.892, 2.019, 9.536], [6.197, 4.074, 10.467], [7.993, 8.883, 10.605]]}, "run_times": ["melt and quench of 2 cells with the learned potential PET-MAD, 64 runs (156 atoms): 1,979 to 5,468 s each on 4 vCPUs (AMD EPYC, Intel Xeon).", "r²SCAN relaxation, 126 runs (156 atoms): 79 to 797 s each on 16 vCPUs (AMD EPYC, Intel Xeon).", "HSE06 single point, 4 runs (156 atoms): 360 to 636 s each on 16 vCPUs (AMD EPYC, Intel Xeon)."]}